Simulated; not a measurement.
{"property": "capture of carriers at a defect's level", "host": "α-Al₂O₃", "formula": "Al2O3", "space_group": "R-3c", "defect": "F on a site of O next to Zn on a site of Al", "symbol": "F_O–Zn_Al", "level": "(-1/-2)", "series": ["Capture at the levels of F_O–Zn_Al in α-Al₂O₃", "Capture at the (-1/-2) level of F_O in α-Al₂O₃, alone and with a neighbouring defect", "Capture at the (-1/-2) level of Zn_Al in α-Al₂O₃, alone and with a neighbouring defect"], "method": "Every value is calculated by DFT, and not measured, in our plane-wave PAW DFT code. Each is under its method's name: the screened hybrid HSE06; DD-r²SCAN, which is r²SCAN with a share of 1/ε∞ = 0.322 of unscreened exact exchange; the middle-range hybrid HISS; or plain r²SCAN, whose gap is too narrow. The cell has 190 sites, on r²SCAN's lattice, with one mean-value k-point and smooth cutoffs centred on 510 eV (HSE06 and HISS) and 570 eV (DD-r²SCAN and r²SCAN). Each charge's start came from a search of many sites, shapes and spins in r²SCAN and HSE06, on an earlier build. HSE06 relaxed those starts. To find two states that a downhill path joins, one charge's structure is then given the other charge and relaxed. Each method relaxed both states at those spins, and followed each along the line through the minima, with closed shells kept unpolarised. Lower electronic states were searched for at both minima's structures, and not at the other points. The points take a looser SCF tolerance than the default, which moved a test's energy by under 0.2 meV. Where the carrier leaves its orbital on the defect, the difference of the two curves is extended as a straight line. Levels have Kumagai and Oba's correction (Phys. Rev. B 89, 195205), and count from that method's own band edges. The ions beyond the cell are added, as a second vibration that a point charge displaces, to the relaxation energies, Huang–Rhys factors, light, barriers and cross-sections. Cross-sections follow Alkauskas, Yan and Van de Walle (Phys. Rev. B 90, 075202), on each method's anharmonic curves. All take HSE06's electron–phonon coupling with the bands within 26 meV of the edge, uncorrected for the cell's charge, and a point charge's Sommerfeld factor at HSE06's harmonic mean mass. That analysis is by our own code. There is no spin–orbit coupling, dispersion term, vibrational entropy or narrowing of the gap by vibrations.", "lab_check": {"result": "This kind missed most of the marks that were set before it was compared with measurements. Only its levels passed. The figures are HSE06's, mostly for Si, Ge and GaN, and no gate oxide or silicon nitride was checked.", "levels": "Passed in HSE06 and DD-r²SCAN, and missed in the other two. 55 of 57 were found, and missed by 0.13 eV on average (10% of the gap), and by up to 0.67. DD-r²SCAN's missed by 0.13, HISS's by 0.18 and r²SCAN's by 0.28. Differences within a host missed by 0.14 eV, which is 90% of their mean size, though those over 0.2 eV had the right sign in 93% of pairs. The only three in oxides (Ga₂O₃ and ZnO) were all about 0.4 eV too shallow (34 to 71% of their depth). HSE06's gaps of GaN and AlN are 8% too narrow, and the other hybrids' 5 to 16% too wide. Oxides' gaps may be further off.", "relaxation_energies": "Missed. 20 were too large by 0.17 eV on average (53% of the measured mean), as an offset and not a factor, and the other hybrids' were larger still. In GaN about 0.07 eV of that comes from how the measured ones are defined. Changes within a host were good to 28%, and those over 0.1 eV had the right sign in 96% of pairs. Ten phonon energies were 37% too low, largely as they leave out the ions beyond the cell.", "light": "Missed. All 16 energies were too low, by 0.45 eV on average (17%; DD-r²SCAN's missed by 12% and HISS's by 11%) and by up to 1.3 in ZnO, though changes over 0.2 eV within a host all had the right sign. Ten widths in GaN were within 11% on average, but their order was unreliable.", "cross_sections": "Missed badly. 30 of 44 got a value. The 16 that release under three times their relaxation energy were off by a median factor of 10, and by up to 10⁵. The other 14 were off by a median factor of about 6,000, and by up to 10¹⁰ or more, nearly all too low, as were all 7 at attractive centres.", "barriers": "Missed. The cross-sections' own had a value for only 11, which missed by 0.02 eV on average, or as much as their size. Of the 16 classical barriers on the curves, 8 were under 0.1 eV, and the rest were 0.12 to 2.3 eV. So a high barrier or a small cross-section here doesn't show that the real capture is slow."}, "known_error": "A random sample, of 69 levels of 25 defects, was repeated in HSE06 in a cell about twice as large, at one k-point. In gaps over 2 eV the levels moved by 0.3% of the gap on average, the relaxation energies by 1.5% of their mean and the barriers by 5% of theirs. In narrower gaps those were 1.3%, 7% and 27%, the last mostly in a few cases. Cross-sections typically moved under twofold, but at worst by over 10⁵ (in Ge). By the later, fuller set of those repeats, about one in nine distances between the minima, and one in seven Huang–Rhys factors, moved by 10% or more. Searching 26 crossings in all coordinates changed their barriers by about 20% of their mean, and lowered 5 by over 0.1 eV. In a small cell, VASP's HSE06 repeated 172 sums of the two relaxation energies to 0.3% of their mean in the wider gaps, and to 0.5% in the narrower. In one more it ended in another electronic state, and was 55% higher. A barrier that rests on an extended curve is rough. Searching 61 defects again, with three times the random moves, found a lower state at 7 of their 183 stable charges (4%).", "definitions": "Q is the mass-weighted distance along the straight line from the higher charge's minimum (x = 0) to the lower's (x = 1). A charge's relaxation energy is its energy at the other's structure above its own minimum. Its phonon energy is from the cell's curvature along Q about that minimum, and its Huang–Rhys factor counts the phonons in its relaxation. A barrier on the curves is the least classical energy at which the two states meet, with the carrier at its band's edge. Tunnelling or a crossing off the line can make a real activation energy far lower, and a repulsive centre's field adds to it. Marcus's is (released − λ)²/4λ, for the mean relaxation energy λ, where the two are within twofold. A capture is inverted if it releases more than the final charge's relaxation energy. Light's energies are vertical ones, between the level and that band's edge. They're given where they lie in the gap and both charges keep the carrier on the defect, and don't show that it glows. A width is at half height, for a Gaussian. It takes one vibration along the line for all those in the cell, and so is narrower than they would give wherever soft and stiff ones both take part. A cross-section is for direct capture by many phonons alone, into one final structure, and is the coefficient over √(3kT/m), with the density-of-states mass. It leaves out capture through excited or hydrogen-like states, other vibrations, Auger capture and light, so a real one can be far larger. The carrier is taken to be in its band, though many oxides trap holes by themselves. A host's atom between the sites, with an empty site beside it, has sometimes just swung aside by about 1 Å, with its bonds whole. A small v is a vacancy.", "notes_with_values_in_HSE06_unless_they_name_another_method": ["Some of these results are doubtful; see the notes after them."], "band_gap_eV": {"HSE06": 8.11, "DD-r²SCAN": 10.15, "HISS": 9.45, "r²SCAN": 7.15}, "level_above_valence_band_eV": {"HSE06": 6.55, "DD-r²SCAN": 7.85, "HISS": 7.33, "r²SCAN": 5.77}, "distance_between_the_minima_u½Å": {"HSE06": 5.61, "DD-r²SCAN": 5.33, "HISS": 5.34, "r²SCAN": 5.69}, "longest_move_of_an_atom_Å": {"HSE06": 0.63, "DD-r²SCAN": 0.58, "HISS": 0.6, "r²SCAN": 0.61}, "part_of_each_relaxation_energy_from_ions_beyond_the_cell_eV": 0.39, "states": [{"charge": -1, "net_spin_μB": 1, "structure_in_HSE06": "One F lies 0.75 Å from a 4-fold site of O, with 2 Al at 1.75 to 2.10 Å and 1 Zn at 2.06 Å. One Zn lies 0.34 Å from a 6-fold site of Al, with 5 O at 1.93 to 2.37 Å and 1 F at 2.06 Å. Those two atoms are 2.06 Å apart.", "relaxation_energy_eV": {"HSE06": 2.36, "DD-r²SCAN": 2.46, "HISS": 2.5, "r²SCAN": 2.36}, "phonon_energy_meV": {"HSE06": 22, "DD-r²SCAN": 25, "HISS": 24, "r²SCAN": 22}, "Huang_Rhys_factor": {"HSE06": 94.0, "DD-r²SCAN": 87.0, "HISS": 90.0, "r²SCAN": 95.0}}, {"charge": -2, "net_spin_μB": 0, "structure_in_HSE06": "One F lies between the sites, with 3 Al at 1.77 to 2.30 Å, 1 Zn at 2.17 Å and 3 O at 2.17 to 2.29 Å. One Zn lies 0.89 Å from a 6-fold site of Al, with 3 O at 1.98 to 2.53 Å and 1 F at 2.17 Å. A 4-fold site of O is empty, 1.34 Å from the F and 1.28 Å from the Zn. Those two atoms are 2.17 Å apart.", "relaxation_is_a_rough_one_from_an_extended_curve_in": "r²SCAN", "relaxation_energy_eV": {"HSE06": 2.11, "DD-r²SCAN": 2.26, "HISS": 2.34, "r²SCAN": 2.1}, "phonon_energy_meV": {"HSE06": 28, "DD-r²SCAN": 28, "HISS": 29, "r²SCAN": 27}, "Huang_Rhys_factor": {"HSE06": 66.0, "DD-r²SCAN": 71.0, "HISS": 72.0, "r²SCAN": 66.0}}], "electron_capture": {"reaction": "F_O–Zn_Al(-1) + e⁻ → F_O–Zn_Al(-2)", "centre": "repulsive", "energy_released_eV": {"HSE06": 1.57, "DD-r²SCAN": 2.3, "HISS": 2.12, "r²SCAN": 1.38}, "barrier_on_the_curves_eV": {"HSE06": 0.06, "DD-r²SCAN": 0.0, "HISS": 0.01, "r²SCAN": 0.09}, "Marcus's_barrier_eV": {"HSE06": 0.05, "DD-r²SCAN": 0.0, "HISS": 0.01, "r²SCAN": 0.08}, "absorbed_light_that_frees_the_carrier_eV": {"HSE06": 3.93, "DD-r²SCAN": 4.77, "HISS": 4.61, "r²SCAN": 3.74}, "direct_multiphonon_cross_section_at_300_K_cm²": {"HSE06": 4.5e-16, "DD-r²SCAN": 2.8e-15, "HISS": 2.1e-15, "r²SCAN": 1.5e-16}, "its_range_among_the_hybrids_in_decades": 0.8, "in_HSE06": {"coupling_eV_per_u½Å": 0.094, "coupling_taken_at": "F_O–Zn_Al(-2)", "Sommerfeld_factor_at_300_K": 0.011, "coefficient_at_300_K_cm³_per_s": 8.5e-09, "cross_section_cm²": {"150 K": 7.6e-17, "450 K": 1e-15}, "its_activation_energy_near_300_K_eV": 0.06}}, "hole_capture": {"reaction": "F_O–Zn_Al(-2) + h⁺ → F_O–Zn_Al(-1)", "centre": "attractive", "energy_released_eV": {"HSE06": 6.55, "DD-r²SCAN": 7.85, "HISS": 7.33, "r²SCAN": 5.77}, "barrier_on_the_curves_eV": {"HSE06": "over 2.5", "DD-r²SCAN": "over 2.5", "HISS": "over 2.5"}, "Marcus's_barrier_eV": {"HSE06": 2.07, "DD-r²SCAN": "over 2.5", "HISS": 2.49, "r²SCAN": 1.41}, "emitted_light_eV": {"HSE06": 4.18, "DD-r²SCAN": 5.38, "HISS": 4.83, "r²SCAN": 3.41}, "its_width_at_0_K_eV": {"HSE06": 0.69, "DD-r²SCAN": 0.71, "HISS": 0.71, "r²SCAN": 0.68}, "absorbed_light_that_frees_the_carrier_eV": {"DD-r²SCAN": 10.1}, "doubts_on_the_cross_section": "An attractive centre often captures much faster through its hydrogen-like states.", "direct_multiphonon_cross_section_at_300_K_cm²": {"HSE06": "under 1e-24", "DD-r²SCAN": "under 1e-24", "HISS": "under 1e-24", "r²SCAN": "under 1e-24"}, "in_HSE06": {"coupling_eV_per_u½Å": 0.017, "coupling_taken_at": "F_O–Zn_Al(-1)", "Sommerfeld_factor_at_300_K": 31.0}}, "agreement_between_methods": {"the_level_lies": {"in the gap's upper half": "HSE06, DD-r²SCAN, HISS and r²SCAN"}, "the_lower_barrier_on_the_curves_is": {"the electron's": "HSE06, DD-r²SCAN, HISS and r²SCAN"}, "the_electron's_capture_is": {"not inverted": "HSE06, HISS and r²SCAN", "inverted": "DD-r²SCAN"}, "the_hole's_capture_is": {"inverted": "HSE06, DD-r²SCAN, HISS and r²SCAN"}, "range_of_λ_among_the_hybrids_as_percent_of_its_mean": 8}, "atoms_in_HSE06": {"orbital_that_takes_the_carrier": "By Löwdin's projections at x = 0.5 and one k-point, which can make like atoms differ, it has 26% on Al3 (mostly p), 19% on Zn1 (mostly s), 7% on F1 (mostly p) and 6% on Al2 (mostly p), and 2% on the half of the atoms that is furthest from the defect.", "bonds_and_near_distances_that_change_most_Å_from_-1_to_-2": ["Al4–F1 2.840 → 2.212", "O5–Zn1 2.319 → 2.938", "O3–Zn1 2.245 → 2.527", "Al2–F1 2.097 → 2.301", "F1–Zn1 2.061 → 2.169", "Al4–O9 1.992 → 2.084"], "columns": "atom | place at x = 0, in Å from the defect's middle | move to x = 1, in Å | moments at x = 0 and 1, in μB | Bader charges likewise", "nearest_atoms": ["F1 | -0.30 0.98 -0.07 | 0.33 0.31 0.44 | 0.12 0.00 | -0.99 -0.96", "Zn1 | 0.30 -0.98 0.07 | -0.20 0.25 -0.47 | 0.21 0.00 | 1.13 0.25", "Al1 | 0.47 1.89 -1.35 | -0.05 -0.07 0.07 | 0.03 0.00 | 2.59 2.57", "O1 | -0.43 -2.68 -0.49 | 0.01 0.04 0.00 | 0.04 0.00 | -1.65 -1.65", "O2 | 2.17 -0.85 -0.47 | -0.06 0.01 -0.01 | 0.02 0.00 | -1.64 -1.65", "Al2 | -2.03 0.38 0.94 | 0.03 -0.02 -0.02 | 0.05 0.00 | 2.58 2.56", "O3 | -1.14 -0.95 1.79 | 0.01 0.00 0.01 | 0.02 0.00 | -1.69 -1.70", "O4 | -1.32 1.90 1.79 | -0.09 0.00 0.08 | 0.00 0.00 | -1.72 -1.72", "O5 | 1.12 -2.31 1.78 | 0.03 -0.03 0.05 | 0.00 0.00 | -1.69 -1.71", "O6 | 1.19 0.32 1.83 | 0.11 -0.03 0.14 | 0.01 0.00 | -1.69 -1.70", "O7 | -0.34 3.34 -0.47 | -0.04 0.03 -0.02 | 0.00 0.00 | -1.72 -1.72", "Al3 | -2.02 0.34 -1.81 | 0.09 -0.02 0.06 | 0.17 0.00 | 2.38 2.42", "Al4 | 0.38 1.76 2.58 | -0.02 -0.03 -0.07 | 0.00 0.00 | 2.58 2.59", "O8 | -2.76 -0.90 -0.45 | -0.04 -0.04 0.00 | 0.06 0.00 | -1.79 -1.75", "O9 | 1.85 1.79 3.93 | 0.01 0.02 0.03 | 0.00 0.00 | -1.73 -1.73"]}, "curves_in_HSE06": {"columns": "x | Q in u½Å | the cell's energy in eV above its own minimum, of F_O–Zn_Al(-1) | of F_O–Zn_Al(-2). Brackets mark a point that the curve leaves out, as one charge's electrons are changing their state there or before it, and a dash one that wasn't obtained.", "points": ["-1.13 | -6.32 | 2.738 | –", "-0.95 | -5.34 | 1.633 | (3.853)", "-0.60 | -3.35 | 0.572 | (2.774)", "-0.28 | -1.56 | 0.132 | (2.254)", "0.00 | 0.00 | 0.000 | 1.720", "0.17 | 0.93 | 0.050 | 1.339", "0.33 | 1.87 | 0.203 | 0.946", "0.50 | 2.80 | 0.463 | 0.580", "0.67 | 3.74 | 0.837 | 0.278", "0.83 | 4.67 | 1.336 | 0.074", "1.00 | 5.61 | 1.970 | 0.000", "1.23 | 6.91 | 3.095 | 0.167", "1.43 | 8.04 | 4.327 | 0.626", "1.63 | 9.16 | 5.806 | 1.431", "1.83 | 10.25 | 7.554 | 2.646"]}, "host_crystal": {"primitive_cell_Å": ["-4.7596 0.0000 0.0000", "2.3798 -4.1219 0.0000", "-2.3798 1.3740 4.3321"], "supercell_matrix": [[-2, -3, -1], [0, 2, -1], [3, 0, -1]], "nearest_image_Å": 12.7, "means_over_directions_in_r²SCAN": {"optical_permittivity": 3.1, "static_permittivity": 10.1, "mean_longitudinal_optical_phonon_meV": 108}, "masses_of_one_band_and_valley_in_HSE06": {"electron": {"density_of_states": 0.38, "harmonic_mean": 0.38}, "hole": {"density_of_states": 2.1, "harmonic_mean": 0.9}}}, "notes_on_the_results": {"notes_with_values_in_HSE06_unless_they_name_another_method": ["F_O–Zn_Al(-1) is never the lowest charge (a negative U), by at least 0.95 eV: 0 and -2 are equal at 7.50 eV from the valence band's edge.", "In F_O–Zn_Al(-2), F has left its site.", "In HSE06, HISS and r²SCAN an atom moves by over 0.6 Å, so one straight vibration describes the change only roughly."]}, "run_times": ["HSE06 relaxation and search for lower electronic states in our DFT code, 3 runs (190 atoms): 21 to 25 s each on one H100.", "HSE06 in our DFT code: both charges' relaxations, the points of both curves, and the searches for lower electronic states (190 atoms): 161 s on one H100.", "HSE06 relaxation of the perfect supercell, and band edges in the primitive cell, in our DFT code (190 atoms): 22 s on one H200.", "HSE06 electron–phonon couplings with the band edges in our DFT code (190 atoms): 111 s on one H100.", "DD-r²SCAN in our DFT code: both charges' relaxations, the points of both curves, and the searches for lower electronic states (190 atoms): 279 s on one H100.", "DD-r²SCAN relaxation of the perfect supercell, and band edges in the primitive cell, in our DFT code (190 atoms): 15 s on one H100.", "HISS in our DFT code: both charges' relaxations, the points of both curves, and the searches for lower electronic states (190 atoms): 257 s on one H100.", "HISS relaxation of the perfect supercell, and band edges in the primitive cell, in our DFT code (190 atoms): 28 s on one H200.", "r²SCAN in our DFT code: both charges' relaxations, the points of both curves, and the searches for lower electronic states (190 atoms): 710 s on 32 vCPUs (Intel Xeon 6975P-C).", "r²SCAN relaxation of the perfect supercell, and band edges in the primitive cell, in our DFT code (190 atoms): 20 s on 32 vCPUs (Intel Xeon)."]}